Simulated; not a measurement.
{"formula": "C14H13N3O6", "space_group": "P2_1", "property": "refractive index and optical absorption", "method": {"name": "r²SCAN+rVV10 by independent particles, moved to HSE06's gap, without excitons, local fields, phonons or spin–orbit coupling", "program": "dft", "known_error": "In our tests on three crystals of molecules or rare-gas atoms the refractive index was 6 to 9% too high, partly because their relaxed cells are denser than the measured ones."}, "notes": ["Local fields, which are strong in a molecule or a molecular ion, would lower the index most along its bonds, and can halve the birefringence, though they hardly changed a carbonate's.", "The onsets rest on HSE06's gap, which is too narrow in such crystals, and leave out excitons, which lower a real edge and so take back much of that error, or reverse it. In our two tests, that gap lay 0.3 and 0.4 eV above the measured edge of absorption.", "Coordinates of k are in the reciprocal axes of the conventional cell.", "The remaining notes are on the crystal's structure and ground state.", "In a crystal of molecules, the gap in r²SCAN+rVV10 was typically 35 to 45% narrower than by G₀W₀ in our tests."], "caution": "The crystal's structure or ground state is in some doubt; see the notes after the results.", "values": {"refractive_index_at_long_wavelengths": 1.78, "electronic_permittivity": 3.16, "refractive_index_at_589_nm": 1.84, "refractive_index_at_589_nm_by_polarisation": {"at 28° from a": 1.6, "along b": 1.91, "at 43° from c": 1.97}, "birefringence_at_long_wavelengths": 0.324, "birefringence_at_589_nm": 0.366, "abbe_number": 17, "onset_of_direct_absorption_at_1_per_μm_eV": 3.32, "onset_above_band_gap_eV": 0.31, "onset_of_direct_absorption_at_10_per_μm_eV": 4.26, "direct_absorption_at_589_nm_per_μm": 0, "efficiency_of_an_ideal_solar_cell_0.5_μm_thick_by_direct_absorption_percent": 2.1}, "structure": {"cell": {"a": 10.051, "b": 6.241, "c": 11.417, "beta": 104.91}, "sites": [["C", "2a", 0.1024, -0.0362, 0.4891], ["C", "2a", 0.1372, 0.1319, 0.4227], ["C", "2a", 0.1554, 0.2266, 0.9615], ["C", "2a", 0.1608, 0.9512, 0.6135], ["C", "2a", 0.2062, 0.4248, 0.9399], ["C", "2a", 0.2119, 0.1077, 0.0648], ["C", "2a", 0.2259, 0.2936, 0.4802], ["C", "2a", 0.2498, 0.4843, 0.4082], ["C", "2a", 0.2523, 0.1091, 0.6712], ["C", "2a", 0.283, 0.2812, 0.6053], ["C", "2a", 0.3191, 0.5, 0.0268], ["C", "2a", 0.324, 0.1898, 0.1512], ["C", "2a", 0.3784, 0.3878, 0.132], ["C", "2a", 0.3884, 0.0608, 0.2635], ["H", "2a", 0.03, 0.8429, 0.4435], ["H", "2a", 0.0936, 0.1391, 0.3253], ["H", "2a", 0.1355, 0.8188, 0.6654], ["H", "2a", 0.1622, 0.5138, 0.858], ["H", "2a", 0.1701, 0.9533, 0.0795], ["H", "2a", 0.2039, 0.4598, 0.3118], ["H", "2a", 0.2018, 0.627, 0.4344], ["H", "2a", 0.2991, 0.0994, 0.7678], ["H", "2a", 0.3512, 0.4069, 0.6516], ["H", "2a", 0.4015, 0.6753, 0.3729], ["H", "2a", 0.4452, 0.4106, 0.392], ["H", "2a", 0.4482, 0.567, 0.5149], ["H", "2a", 0.4684, 0.4512, 0.196], ["O", "2a", 0.008, 0.9505, 0.8792], ["O", "2a", 0.0212, 0.7581, 0.212], ["O", "2a", 0.3293, 0.7966, 0.909], ["O", "2a", 0.3488, 0.8728, 0.2675], ["O", "2a", 0.4791, 0.1574, 0.344], ["O", "2a", 0.4858, 0.7618, 0.0781], ["N", "2a", 0.0388, 0.139, 0.8697], ["N", "2a", 0.3828, 0.7007, 1.0032], ["N", "2a", 0.3978, 0.5375, 0.4241]], "relaxed_in": "r²SCAN+rVV10", "starting_structure": "a measured one from the Crystallography Open Database"}, "ground_state": {"method": "r²SCAN+rVV10", "program": "dft", "energy_above_hull_meV_per_atom": 377, "magnetic_order": "none"}, "notes_on_the_results": {"notes": ["Every transition is moved up by 0.81 eV, which makes the least direct gap 3.01 eV, as in HSE06. That is also its band gap.", "The transition across r²SCAN+rVV10's least direct gap, at the zone-boundary point k = (0.5, 0, 0), is weak: its Kane energy 2|p|²/m is 0.01 eV, as a mean over polarisations. The first transition at that point whose mean Kane energy is 1 eV or more lies 2.72 eV higher.", "Direct absorption that is under 1 per μm, but can still matter in a thick piece, begins at the least direct gap of 3.01 eV.", "Some polarisation reaches 1 per μm at 3.28 eV, and at 3.39 eV all of them do, a spread of 0.10 eV. The first polarisation lies at 25° from c and the last at 17° from a, 83° apart.", "Up to 10 eV, the mean ε₂, smoothed by 0.1 eV, has peaks of 3.3 at 4.6 eV, 5.9 at 6.1 eV, 0.87 at 7.3 eV and 1.2 at 8.6 eV.", "Sunlight (AM1.5G) offers 1.8 mA/cm² above the band gap of 3.01 eV, of which a film 500 nm thick on a mirror, with no reflection at its front, absorbs 0.8. With only the radiative loss of a perfect absorber with that gap, a film's efficiency would be 2.1%.", "The remaining notes are on the crystal's structure and ground state.", "Its volume ends 9% smaller and its cell's a ends 8% shorter than in the measured structure from which it began. The calculation leaves out thermal and zero-point expansion."]}, "run_times": {"this_property": ["HSE06 single point with band energies (72 atoms, 18 k-points, bands at 6 k-points): 37 s on 32 vCPUs (AMD EPYC).", "r²SCAN+rVV10 single point with independent-particle optics (72 atoms, 32 k-points, 16-point k-mesh for the optics, 290 bands, k·p interpolation between the k-points): 64 s on 16 vCPUs (AMD EPYC).", "r²SCAN+rVV10 single point with independent-particle optics (72 atoms, 32 k-points, 1 k-point for the optics, 93 empty bands): 58 s on 16 vCPUs (AMD EPYC).", "Together these used 52 vCPU-minutes."]}}